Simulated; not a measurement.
{"formula": "Tl3La2NpSe6", "space_group": "C2/m", "property": "effective masses", "method": {"name": "r²SCAN+rVV10 without spin–orbit coupling or phonons, as the bare bands' conductivity masses, averaged over each edge's carriers at 300 K", "program": "The DFT code and BoltzTraP2 26.3.1"}, "notes": ["A carrier's mass is the harmonic mean over directions.", "The distance to the next band is the least at one k-point, among the states within 0.1 eV of the edge.", "The moments are held in their order, which a real crystal may have lost at 300 K. Another order, even of nearly the same energy, can halve or double a heavy mass.", "Values are capped at 50 mₑ. A heavier mass is only rough, and the interpolation's noise can make it far too light.", "In reality an actinide's 5f bands are much changed by spin–orbit coupling and by correlation, which are left out, so the figures for any edge that is made of them are only a rough guide.", "The remaining notes are on the crystal's structure and ground state.", "A partly filled 5f shell has several states in r²SCAN, and a calculation can end in one that is up to 0.1 eV per atom above the lowest, with another gap and another ranking of the magnetic orders.", "The ground state's moments on neptunium are the spins alone, without the orbital moments that spin–orbit coupling brings. The real moments on neptunium, and their order, may be quite different, or they may vanish.", "r²SCAN puts the filled 5f levels of neptunium too high and the empty ones too low, so the real gap may be much wider than r²SCAN's.", "With spin–orbit coupling a gap in r²SCAN+rVV10 is usually too narrow, so it needn't be nearer the real one than the gap without.", "r²SCAN+rVV10 can choose the wrong magnetic order, or give one to a crystal that really has none."], "caution": "Some of these results are doubtful; see the notes after them.", "values": {"electron_mass_mₑ": 1.4, "electron_masses_by_direction_mₑ": {"at 6° from a": 0.92, "along b": 1.3, "at 6° from the normal to the ab plane": 2.9}, "electron_density_of_states_mass_mₑ": 3.0, "effective_density_of_conduction_states_at_300_K_per_cm3": 1.3e+20, "distance_to_the_next_conduction_band_of_its_spin_eV": 0.04, "hole_mass_mₑ": 11, "hole_masses_by_direction_mₑ": {"along b": 7.5, "at 6° from a": 9.2, "at 6° from the normal to the ab plane": "over 50"}, "hole_density_of_states_mass_mₑ": 7.0, "effective_density_of_valence_states_at_300_K_per_cm3": 4.7e+20, "distance_to_the_next_valence_band_of_its_spin_eV": 0.0}, "structure": {"cell": {"a": 7.532, "b": 13.044, "c": 8.011, "beta": 108.26}, "sites": [["Tl", "2a", 0, 0, 0], ["Tl", "4g", 0, 0.3327, 0], ["La", "4h", 0, 0.1666, 0.5], ["Np", "2d", 0, 0.5, 0.5], ["Se", "4i", 0.2443, 0, 0.7145], ["Se", "8j", 0.2345, 0.3364, 0.7126]], "relaxed_in": "r²SCAN+rVV10", "starting_structure": "a calculated one from the Alexandria database"}, "ground_state": {"method": "r²SCAN+rVV10", "program": "dft", "energy_above_hull_meV_per_atom": 0, "magnetic_order": "antiferromagnetic"}, "notes_on_the_results": {"notes": ["Holes: 7.45 mₑ along b, 9.24 at 6° from a and 51 at 6° from the normal to the ab plane, with a harmonic mean of 11.4. Their density-of-states mass, with all bands and valleys, is 7.03 mₑ. At the edge's own wavevector, the next band of its spin lies 0.04 eV lower. Among the states within 0.1 eV of the edge, that vertical distance falls to zero.", "The magnetic cell is twice as large as the crystal's primitive cell. That folds the bands, so the next band can be the same one, brought from another wavevector.", "The remaining notes are on the crystal's structure and ground state.", "The spins lie 7.5 Å or more apart and hardly couple, so they would be paramagnetic at all but the lowest temperatures.", "The ground state's band edges weren't searched for again with spin–orbit coupling, so its gap with that may be too wide."], "on_the_method": {"known_error": "We have no test on magnets or on bands as narrow as its holes', whose masses depend strongly on the functional, and whose real carriers often hop as small polarons."}}, "run_times": {"this_property": ["r²SCAN+rVV10 single point with band energies, 6 runs (24 atoms, 72 k-points, spin-polarised): from 3.9 min (bands at 1 k-point) to 18 min (bands at 320 k-points) on 16 vCPUs (Intel Xeon), summing to 63 min.", "BoltzTraP2, band interpolation and Boltzmann transport (24 atoms, 30 bands, 440 irreducible k-points): 7 s on 4 vCPUs (AMD EPYC).", "Together these used 17 vCPU-hours."]}}